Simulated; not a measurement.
{"material": "amorphous SiO₂/largely crystalline HfO₂ with an oxide layer of 50% Be and 50% Ra", "family": "dipole layers between amorphous silica and largely crystalline hafnia", "design": {"dopant": "Ra", "codopant": "Be", "share": 50}, "added_cations_1e14_per_cm2": {"Be": 3.63, "Ra": 3.63}, "method": "Learned potentials made this structure. NEP89 quenched the two films, and PET-MAD relaxed them, and then, with every mass set to 25 u, melted the middle of the stack at 5000 K, held it at 3200 K for 4.5 ps, cooled it to 1400 K in 9 ps and then to 100 K, and relaxed it. r²SCAN at 500 eV (PAW, Γ point, dipole correction) then relaxed it for up to 12 steps, towards 0.12 eV/Å. Atoms tagged 0 stayed where the potentials put them, and those tagged 2 moved as one body. The undoped stacks' and crystalline oxides' values were calculated beforehand in the DFT code, with the same PAW files. A threshold shift is the vacuum step of a blank, which is the same stack with a layer of HfO₂, less this stack's.", "check_against_measurements": "This method missed its check: for six elements, differences between mean shifts were 0.32 V off, where 0.25 was allowed and predicting no change gives 0.44. That supports a large change's direction, and not its size. The other quantities are unchecked. No measured shift was compared for Be. No measured shift was compared for Ra.", "limits": "There is no silicon channel, gate metal or fixed charge, and the layer was put at the interface by hand. The potentials have no explicit long-range electrostatics. PET-MAD's energies favour large dipoles more than r²SCAN's do, so it probably exaggerates differences between layers. The slab's free faces can set its gap. The melt's height is fixed by an assumed volume for each oxide, which the added thickness mostly repeats.", "note": "This is one small glass. Its step scatters from glass to glass by 0.6 to 1.2 V, depending on the layer, so only the mean of many is a prediction. A state's shares are as the DFT code divides it among the atoms, and another division would give other shares.", "zero_of_the_shifts": "The blank only adds HfO₂ to HfO₂, which should shift nothing, yet its vacuum step lies 0.26 ± 0.05 V from that of the stack with no layer, for an unknown cause. So the zero of these shifts is unsure by about that much, and those from the blank were mostly more negative than the measured ones.", "threshold_shift_of_all_cells_V": {"mean": -0.628, "standard_error": 0.077, "cells": 128, "mean_from_the_stack_with_no_layer": -0.363}, "r2SCAN": {"vacuum_step_hafnia_less_silica_eV": -0.492, "slab_gap_eV": 3.545, "highest_filled_state_shares": {"O": 0.95, "Si": 0.0, "Hf": 0.04, "Be": 0.0, "Ra": 0.02}, "lowest_empty_state_shares": {"O": 0.44, "Si": 0.06, "Hf": 0.47, "Be": 0.02, "Ra": 0.01}, "threshold_shift_V": -1.452, "largest_force_left_eV_per_angstrom": 0.11, "dopants": {"Be": {"effective_coordination_number": 2.84, "oxygen_bond_angstrom": 1.531, "share_of_its_oxygens_on_Si": 0.73, "share_of_its_oxygens_on_Hf": 0.36}, "Ra": {"effective_coordination_number": 5.8, "oxygen_bond_angstrom": 2.794, "share_of_its_oxygens_on_Si": 0.36, "share_of_its_oxygens_on_Hf": 0.64}}, "Si_O_Si_bridges": 42, "oxygens_on_one_Si": 12, "O_O_bonds": 0}, "structure_from_the_learned_potentials": {"cell_angstrom": [10.5, 10.5, 29.0], "elements": "O O O O O Si Si O Si Si Si Si O O O O O O Si O O O Si O Si Si O Si Si O O O O O O Si O O O O Si O O O O Si Si Si O O O Si Si Si O O O O O O O Si O O O Si O O Si Si O O Hf Hf O Hf Hf O Hf O O O O O Hf O O O O Hf O O Hf Hf Hf Hf Hf O Hf O O Hf Hf O O O O O O O O Hf O O Hf O Hf O O O O O Hf O O Hf O O O O O Hf O O O O Hf O Hf O O O Hf O O O Be Be Be O O O Ra Ra Be Ra O O Ra O", "tags": "1110001010101101001111000100110001011100111010110101001111011100011100002121211222111211111221211111222121112222222222212111111221222111211212221111111111111111", "positions_angstrom": [[7.47, 0.354, 10.165], [1.809, 4.783, 10.832], [9.239, 4.124, 12.82], [3.056, 2.138, 5.407], [9.836, 2.84, 7.7], [6.588, 8.017, 8.657], [9.269, 5.774, 12.76], [6.633, 6.939, 7.452], [2.822, 8.212, 9.524], [5.746, 5.693, 6.964], [5.451, 3.776, 11.444], [9.728, 3.36, 6.146], [9.678, 9.548, 10.396], [4.286, 1.069, 14.554], [7.892, 8.933, 8.502], [3.105, 0.772, 12.181], [4.562, 0.267, 6.574], [6.863, 2.815, 7.64], [6.444, 6.59, 11.48], [1.395, 2.739, 12.296], [8.324, 10.008, 12.562], [6.607, 7.505, 10.174], [1.737, 2.535, 6.241], [1.404, 1.349, 7.317], [3.181, 6.99, 6.82], [0.381, 5.273, 10.186], [0.522, 5.616, 8.649], [4.098, 9.515, 7.441], [9.838, 9.785, 11.973], [5.849, 0.621, 12.333], [2.936, 9.624, 8.593], [5.341, 8.984, 8.33], [10.031, 4.957, 6.271], [0.206, 0.665, 12.293], [1.696, 6.51, 6.419], [1.688, 1.192, 12.838], [3.733, 8.199, 10.938], [4.223, 9.312, 13.377], [3.284, 7.019, 8.455], [5.412, 4.876, 8.326], [4.43, 0.39, 13.099], [0.343, 1.726, 9.849], [5.597, 5.319, 11.018], [1.871, 3.975, 7.009], [3.901, 3.536, 11.926], [6.883, 3.196, 6.045], [2.959, 5.817, 14.541], [2.42, 4.052, 12.136], [3.531, 8.483, 6.318], [2.202, 4.736, 13.563], [0.426, 2.668, 5.285], [4.065, 7.952, 12.506], [5.512, 3.273, 8.44], [0.095, 1.511, 8.272], [1.38, 7.877, 10.118], [10.351, 6.279, 11.444], [9.712, 4.182, 10.23], [4.466, 5.46, 14.933], [6.562, 4.777, 5.916], [8.184, 1.974, 11.99], [9.324, 1.77, 19.558], [8.622, 10.082, 9.278], [9.449, 0.382, 8.175], [4.343, 6.039, 6.24], [8.344, 2.953, 5.437], [7.353, 0.588, 11.758], [5.612, 2.92, 10.044], [5.565, 7.343, 12.62], [0.892, 5.282, 7.111], [4.426, 1.811, 6.198], [4.299, 2.592, 7.621], [5.72, 2.302, 5.35], [7.439, 1.834, 23.285], [0.69, 2.666, 19.48], [2.186, 0.691, 23.704], [0.155, 8.023, 19.534], [3.938, 1.841, 23.285], [5.758, 1.765, 19.905], [9.216, 0.246, 18.058], [2.183, 5.944, 23.712], [0.435, 3.094, 21.706], [9.186, 8.384, 23.654], [7.4, 6.823, 17.822], [2.073, 6.022, 15.885], [4.083, 2.999, 19.527], [5.69, 0.69, 23.708], [3.922, 4.058, 17.843], [5.913, 7.057, 19.892], [2.556, 10.17, 16.343], [7.567, 2.743, 19.548], [9.289, 0.41, 16.018], [0.433, 5.62, 21.898], [3.933, 7.094, 23.282], [2.543, 0.16, 18.278], [9.186, 9.752, 22.176], [7.321, 5.575, 19.414], [7.489, 8.389, 19.506], [5.79, 4.31, 20.089], [9.963, 2.657, 11.358], [8.922, 6.988, 19.87], [9.183, 5.942, 23.715], [0.435, 1.837, 23.285], [5.687, 9.755, 22.179], [3.596, 6.751, 18.358], [5.685, 5.946, 23.712], [4.333, 9.359, 18.103], [0.677, 0.944, 18.154], [2.466, 1.687, 19.746], [7.438, 0.369, 21.887], [5.685, 3.133, 23.659], [9.186, 3.129, 23.668], [2.185, 9.758, 22.176], [2.182, 8.386, 23.648], [0.435, 8.346, 21.695], [7.436, 7.091, 23.284], [0.435, 0.372, 21.89], [9.185, 4.501, 22.193], [7.445, 3.092, 21.706], [5.682, 8.387, 23.654], [5.78, 9.58, 20.102], [3.936, 8.346, 21.696], [7.396, 1.483, 17.87], [2.282, 5.247, 18.005], [2.286, 4.286, 19.966], [1.662, 0.988, 14.392], [5.791, 0.354, 18.489], [0.8, 6.525, 18.484], [7.44, 8.341, 21.698], [3.935, 5.619, 21.899], [4.18, 1.439, 17.875], [3.939, 0.372, 21.892], [5.686, 4.507, 22.19], [2.187, 3.132, 23.66], [9.668, 6.41, 14.139], [8.891, 4.337, 20.074], [10.185, 8.922, 17.812], [0.434, 7.093, 23.282], [7.359, 4.105, 18.006], [4.16, 8.071, 19.643], [9.184, 0.686, 23.706], [9.127, 9.615, 20.006], [7.438, 5.618, 21.898], [2.183, 4.505, 22.188], [3.937, 3.094, 21.703], [7.862, 6.283, 12.146], [0.774, 3.785, 17.85], [0.603, 7.681, 11.368], [2.901, 0.626, 15.243], [8.609, 1.483, 15.338], [6.367, 3.522, 12.727], [3.006, 7.125, 13.45], [7.977, 2.592, 14.666], [5.414, 7.572, 16.284], [0.532, 8.793, 15.334], [7.816, 3.146, 13.198], [5.51, 3.232, 15.819], [2.176, 9.174, 19.766], [7.292, 9.535, 17.882], [9.434, 5.241, 16.583], [0.231, 8.607, 12.545]]}, "structure_after_r2SCAN": {"cell_angstrom": [10.5, 10.5, 29.0], "elements": "O O O O O Si Si O Si Si Si Si O O O O O O Si O O O Si O Si Si O Si Si O O O O O O Si O O O O Si O O O O Si Si Si O O O Si Si Si O O O O O O O Si O O O Si O O Si Si O O Hf Hf O Hf Hf O Hf O O O O O Hf O O O O Hf O O Hf Hf Hf Hf Hf O Hf O O Hf Hf O O O O O O O O Hf O O Hf O Hf O O O O O Hf O O Hf O O O O O Hf O O O O Hf O Hf O O O Hf O O O Be Be Be O O O Ra Ra Be Ra O O Ra O", "tags": "1110001010101101001111000100110001011100111010110101001111011100011100002121211222111211111221211111222121112222222222212111111221222111211212221111111111111111", "positions_angstrom": [[7.449, 0.382, 10.088], [1.741, 4.668, 10.81], [9.248, 4.109, 12.743], [3.056, 2.138, 5.407], [9.836, 2.84, 7.7], [6.588, 8.017, 8.657], [9.232, 5.755, 12.679], [6.633, 6.939, 7.452], [2.822, 8.22, 9.521], [5.746, 5.693, 6.964], [5.417, 3.75, 11.434], [9.728, 3.36, 6.146], [9.642, 9.51, 10.367], [4.236, 1.188, 14.336], [7.892, 8.933, 8.502], [3.027, 0.686, 11.98], [4.562, 0.267, 6.574], [6.863, 2.815, 7.64], [6.385, 6.556, 11.455], [1.369, 2.68, 12.332], [8.227, 9.972, 12.484], [6.588, 7.443, 10.136], [1.737, 2.535, 6.241], [1.404, 1.349, 7.317], [3.181, 6.99, 6.82], [0.335, 5.207, 10.163], [0.522, 5.616, 8.649], [4.098, 9.515, 7.441], [9.76, 9.745, 11.951], [5.781, 0.647, 12.164], [2.936, 9.624, 8.593], [5.341, 8.984, 8.33], [10.031, 4.957, 6.271], [0.13, 0.632, 12.202], [1.696, 6.51, 6.419], [1.64, 1.082, 12.722], [3.787, 8.234, 10.869], [4.221, 9.355, 13.303], [3.284, 7.019, 8.455], [5.412, 4.876, 8.326], [4.365, 0.422, 12.935], [0.368, 1.737, 9.834], [5.446, 5.32, 11.058], [1.871, 3.975, 7.009], [3.87, 3.401, 11.835], [6.883, 3.196, 6.045], [3.077, 5.861, 14.404], [2.413, 3.965, 12.106], [3.531, 8.483, 6.318], [2.301, 4.719, 13.496], [0.426, 2.668, 5.285], [4.085, 7.99, 12.445], [5.512, 3.273, 8.44], [0.095, 1.511, 8.272], [1.392, 7.891, 10.128], [10.32, 6.251, 11.38], [9.657, 4.132, 10.159], [4.598, 5.579, 14.733], [6.562, 4.777, 5.916], [8.17, 1.953, 11.93], [9.612, 1.9, 19.325], [8.613, 10.087, 9.264], [9.449, 0.382, 8.175], [4.343, 6.039, 6.24], [8.344, 2.953, 5.437], [7.309, 0.592, 11.684], [5.64, 2.924, 10.025], [5.593, 7.406, 12.576], [0.892, 5.282, 7.111], [4.426, 1.811, 6.198], [4.299, 2.592, 7.621], [5.72, 2.302, 5.35], [7.744, 1.96, 23.058], [0.989, 2.772, 19.283], [2.491, 0.817, 23.477], [0.443, 8.103, 19.351], [4.243, 1.967, 23.058], [6.053, 1.876, 19.657], [9.544, 0.355, 17.865], [2.488, 6.07, 23.485], [0.74, 3.22, 21.479], [9.491, 8.51, 23.427], [7.78, 6.929, 17.613], [2.184, 6.07, 15.733], [4.37, 3.101, 19.321], [5.996, 0.817, 23.481], [4.179, 4.157, 17.657], [6.213, 7.182, 19.631], [2.76, 10.173, 16.207], [7.849, 2.858, 19.315], [9.538, 0.466, 15.839], [0.738, 5.746, 21.671], [4.239, 7.22, 23.055], [2.825, 0.249, 18.092], [9.492, 9.878, 21.948], [7.633, 5.694, 19.179], [7.793, 8.504, 19.271], [6.09, 4.426, 19.875], [9.954, 2.648, 11.356], [9.218, 7.116, 19.71], [9.489, 6.068, 23.488], [0.74, 1.963, 23.058], [5.992, 9.882, 21.952], [3.866, 6.866, 18.134], [5.991, 6.073, 23.484], [4.664, 9.446, 17.863], [0.984, 1.08, 17.961], [2.766, 1.794, 19.559], [7.743, 0.495, 21.66], [5.99, 3.259, 23.432], [9.492, 3.255, 23.44], [2.49, 9.884, 21.949], [2.488, 8.512, 23.421], [0.74, 8.472, 21.468], [7.742, 7.218, 23.057], [0.74, 0.499, 21.662], [9.49, 4.628, 21.966], [7.75, 3.218, 21.479], [5.987, 8.513, 23.427], [6.091, 9.713, 19.873], [4.242, 8.472, 21.469], [7.701, 1.588, 17.615], [2.554, 5.36, 17.826], [2.575, 4.405, 19.772], [1.66, 0.769, 14.25], [6.086, 0.454, 18.243], [1.07, 6.6, 18.331], [7.746, 8.467, 21.471], [4.24, 5.745, 21.672], [4.452, 1.523, 17.652], [4.244, 0.498, 21.665], [5.991, 4.633, 21.963], [2.493, 3.258, 23.432], [9.602, 6.43, 14.038], [9.196, 4.45, 19.836], [10.52, 9.052, 17.673], [0.739, 7.22, 23.054], [7.612, 4.198, 17.796], [4.462, 8.18, 19.406], [9.49, 0.812, 23.478], [9.4, 9.75, 19.798], [7.743, 5.744, 21.671], [2.488, 4.631, 21.961], [4.243, 3.22, 21.476], [7.812, 6.181, 12.048], [1.104, 3.847, 17.644], [0.573, 7.664, 11.346], [2.947, 0.611, 15.08], [8.691, 1.523, 15.34], [6.374, 3.502, 12.679], [2.985, 7.142, 13.294], [8.052, 2.579, 14.58], [5.773, 7.676, 16.069], [0.745, 8.64, 15.259], [7.827, 3.103, 13.14], [5.624, 3.286, 15.655], [2.499, 9.279, 19.572], [7.574, 9.626, 17.633], [9.71, 5.108, 16.38], [0.16, 8.576, 12.51]]}, "run_times": ["melt and quench of 2 cells with the learned potential PET-MAD, 64 runs (160 atoms): 2,158 to 6,108 s each on 4 vCPUs (AMD EPYC, Intel Xeon).", "r²SCAN relaxation, 128 runs (160 atoms): 242 to 1,417 s each on 16 vCPUs (AMD EPYC, Intel Xeon).", "HSE06 single point, 4 runs (160 atoms): 644 to 973 s each on 16 vCPUs (AMD EPYC, Intel Xeon)."]}